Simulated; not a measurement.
{"material": "amorphous La₀.₅Sm₀.₅O₁.₀₉N₀.₂₇ on Si", "family": "amorphous insulators on silicon, germanium and other cubic channels", "design": {"channel": "Si", "host": "La", "guest": "Sm", "share": 0.5, "nitrogen": 0.2}, "what": "one periodic stack of amorphous La₀.₅Sm₀.₅O₁.₀₉N₀.₂₇ and Si(001), with two interfaces", "formula": "La22Sm22N14O61Si88", "method": "A stack is periodic, with two abrupt interfaces on Si(001), and has no native oxide, interlayer, hydrogen or fixed charge. The insulator has just enough extra anions to take the electrons of the faces' cut bonds. The insulator was melted and quenched between the faces by the learned potential PET-MAD, with every mass set to 25 u, under restraints that keep the channel whole, its back bonds free of anions, the anions apart and the film unpolarised. Then r²SCAN relaxed it for up to about eight steps at one k-point, with the channel's inner planes held, and lined up the two sides by the potentials at their atoms. The insulator's edges are medians over 6 cells of the glass alone, which PET-MAD quenched and r²SCAN relaxed. They are from PBE0 with 1/ε∞ of exact exchange, in one snapshot of PET-MAD's zero-point and 300 K vibrations. The channel's edges are HSE06's at r²SCAN's lattice, with the valence edge raised as spin–orbit coupling raises r²SCAN's. The code is our DFT code, but for the channel's lattice and spin–orbit shift and the glass's ε∞, which are VASP's.", "check_against_measurements": {"summary": "This method failed its check, against internal photoemission from one group on 12 channels and photoemission from seven groups on silicon. Between channels, a change in the insulator's conduction edge over the channel's valence edge was 0.68 eV off (root mean square), where 0.5 was allowed and predicting no change gives 0.70. A change of insulator was 0.69 eV off for electrons, against 0.64, and 0.87 for holes, against 0.92. Without silica, both were about twice as far off as predicting no change. Against internal photoemission, the conduction edges of insulators other than silica lay 0.5 eV too low on silicon, on average, and 0.5 eV too high on germanium. Barriers for holes were 0.7 eV too high on average, and Al₂O₃'s and HfO₂'s on silicon 0.9 to 2.3 eV too high. Nine of the alloy channels weren't compared, SiGe among them. The channel's gap, which the barrier for electrons subtracts, is unchecked, as are the density, the permittivity and the bonds.", "properties": {}}, "known_limit": "Where our DFT code holds a lanthanide's 4f shell in the core, it uses pslibrary's PAW files with an added f projector. That projector was set by agreement with VASP, so a repeat in VASP isn't wholly independent.", "caveats": ["The potential feels no long-range field, and it sets where the ions near the interface end up, and so the interface's dipole. Melting eight pairs again in r²SCAN moved their mean barriers by up to 0.7 eV, and the standard errors leave that out.", "A stack has a gap if r²SCAN gives it over 0.3 eV at its one k-point. The others are averaged in, and the mean is unsound if they are the majority.", "The learned potential treated Sm as Y. DFT has Sm with its 4f shell in the core, so the edges leave out any 4f levels.", "By our own rule, a cell is partly crystallised if its cations' strongest Bragg peak is over half a perfect crystal's. Glassy ones have 0.15 to 0.4 of it, and some lie between.", "The hybrid's gaps of these glasses can miss those of real films by about 2 eV either way. Silica's is 9.9 eV against a measured 8.9 (Afanas'ev and Stesmans, 2000)."], "against_photoemission": "This very pair wasn't compared. In the check's AlLaO₃ on Si, the insulator's conduction edge over the channel's valence edge is within 0.1 eV of one group's measured value, and the barrier for holes is 0.36 eV above what follows from that group's gap of the insulator. In the check's LaLuO₃ on Si, the insulator's conduction edge over the channel's valence edge is 0.12 eV below one group's measured value, and the barrier for holes is 0.21 eV above what follows from that group's gap of the insulator. In the check's LaScO₃ on Si, the insulator's conduction edge over the channel's valence edge is 0.18 eV below one group's measured value, and the barrier for holes is within 0.1 eV of what follows from that group's gap of the insulator. Nitrogen moves the valence edge, and this design may miss by another amount.", "this_stack": {"electron_barrier_ev": 1.173, "hole_barrier_ev": 1.112, "r2scan_gap_at_one_k_point_ev": 1.089}, "mean_of_all_stacks": {"electron_barrier_ev": 1.211, "hole_barrier_ev": 1.074, "percent_with_a_gap": 90.0}, "partly_crystallised": false, "strongest_bragg_peak_of_the_cations": 0.277, "mean_atom_of_the_channel_faces": {"bonds_to_insulator_anions": 2.0, "bonds_to_insulator_cations": 0.0, "bonds_along_the_face": 0.0, "share_with_under_four_bonds": 0.0}, "largest_force_left_ev_angstrom": 0.321, "quench_ps": 13.8, "structure_from_learned_potential": {"lattice_angstrom": [[10.88, 0.0, 0.0], [0.0, 10.88, 0.0], [0.0, 0.0, 31.76]], "sites_fractional": [["Si", 0.0141, 0.0296, 0.4271], ["Si", 0.2342, 0.2178, 0.4268], ["Si", 0.0315, 0.5126, 0.4327], ["Si", 0.2318, 0.7465, 0.4263], ["Si", 0.5271, 0.0195, 0.4334], ["Si", 0.7253, 0.2442, 0.4268], ["Si", 0.512, 0.5358, 0.4399], ["Si", 0.7359, 0.7235, 0.4276], ["Si", 0.1379, 0.3786, 0.3864], ["Si", 0.3812, 0.117, 0.3863], ["Si", 0.1154, 0.8789, 0.3844], ["Si", 0.3818, 0.6337, 0.3882], ["Si", 0.6047, 0.3825, 0.3895], ["Si", 0.8731, 0.1368, 0.3849], ["Si", 0.6288, 0.8749, 0.3872], ["Si", 0.8784, 0.6137, 0.3873], ["Si", 0.0045, 0.2572, 0.3432], ["Si", 0.2512, 0.9979, 0.3429], ["Si", 0.9956, 0.7463, 0.3429], ["Si", 0.2584, 0.5059, 0.3435], ["Si", 0.4971, 0.2508, 0.3435], ["Si", 0.7525, 0.0012, 0.3434], ["Si", 0.5019, 0.7554, 0.3431], ["Si", 0.7453, 0.4939, 0.3448], ["Si", 0.125, 0.125, 0.2997], ["Si", 0.375, 0.375, 0.2997], ["Si", 0.125, 0.625, 0.2997], ["Si", 0.375, 0.875, 0.2997], ["Si", 0.625, 0.125, 0.2997], ["Si", 0.875, 0.375, 0.2997], ["Si", 0.625, 0.625, 0.2997], ["Si", 0.875, 0.875, 0.2997], ["Si", 0.0, 0.0, 0.2569], ["Si", 0.25, 0.25, 0.2569], ["Si", 0.0, 0.5, 0.2569], ["Si", 0.25, 0.75, 0.2569], ["Si", 0.5, 0.0, 0.2569], ["Si", 0.75, 0.25, 0.2569], ["Si", 0.5, 0.5, 0.2569], ["Si", 0.75, 0.75, 0.2569], ["Si", 0.125, 0.375, 0.2141], ["Si", 0.375, 0.125, 0.2141], ["Si", 0.125, 0.875, 0.2141], ["Si", 0.375, 0.625, 0.2141], ["Si", 0.625, 0.375, 0.2141], ["Si", 0.875, 0.125, 0.2141], ["Si", 0.625, 0.875, 0.2141], ["Si", 0.875, 0.625, 0.2141], ["Si", 0.0, 0.25, 0.1713], ["Si", 0.25, 0.0, 0.1713], ["Si", 0.0, 0.75, 0.1713], ["Si", 0.25, 0.5, 0.1713], ["Si", 0.5, 0.25, 0.1713], ["Si", 0.75, 0.0, 0.1713], ["Si", 0.5, 0.75, 0.1713], ["Si", 0.75, 0.5, 0.1713], ["Si", 0.125, 0.125, 0.1285], ["Si", 0.375, 0.375, 0.1285], ["Si", 0.125, 0.625, 0.1285], ["Si", 0.375, 0.875, 0.1285], ["Si", 0.625, 0.125, 0.1285], ["Si", 0.875, 0.375, 0.1285], ["Si", 0.625, 0.625, 0.1285], ["Si", 0.875, 0.875, 0.1285], ["Si", 0.0025, 0.995, 0.0847], ["Si", 0.2567, 0.2458, 0.0853], ["Si", 0.0016, 0.5002, 0.0856], ["Si", 0.2481, 0.7527, 0.0863], ["Si", 0.5045, 0.9971, 0.0848], ["Si", 0.7503, 0.2483, 0.0864], ["Si", 0.5021, 0.4981, 0.0845], ["Si", 0.7515, 0.7498, 0.0838], ["Si", 0.1338, 0.3756, 0.0444], ["Si", 0.3827, 0.1224, 0.0411], ["Si", 0.1268, 0.8709, 0.0394], ["Si", 0.3789, 0.6347, 0.0447], ["Si", 0.6309, 0.3719, 0.0414], ["Si", 0.8679, 0.1151, 0.0446], ["Si", 0.6311, 0.877, 0.0399], ["Si", 0.8799, 0.6253, 0.0408], ["Si", 0.9839, 0.2576, 0.0091], ["Si", 0.2802, 0.9729, 0.9992], ["Si", 0.025, 0.721, 0.9952], ["Si", 0.2387, 0.5285, 0.0031], ["Si", 0.5373, 0.2165, 0.9974], ["Si", 0.7334, 0.0197, 0.9933], ["Si", 0.4831, 0.7748, 0.9987], ["Si", 0.7828, 0.4774, 0.9977], ["N", 0.4225, 0.7198, 0.5765], ["O", 0.4078, 0.5077, 0.6399], ["O", 0.7725, 0.0782, 0.7921], ["O", 0.8196, 0.4373, 0.7626], ["O", 0.8826, 0.8386, 0.6164], ["O", 0.5505, 0.3004, 0.8193], ["O", 0.8012, 0.8729, 0.8585], ["O", 0.4201, 0.8135, 0.8388], ["O", 0.9076, 0.5096, 0.8663], ["Sm", 0.4232, 0.6199, 0.8618], ["La", 0.9138, 0.3392, 0.912], ["O", 0.9509, 0.9804, 0.472], ["Sm", 0.4876, 0.713, 0.6484], ["O", 0.2672, 0.5265, 0.8289], ["O", 0.1385, 0.9748, 0.6307], ["La", 0.016, 0.9862, 0.9317], ["O", 0.5168, 0.4512, 0.7229], ["La", 0.6839, 0.9083, 0.7111], ["Sm", 0.2476, 0.4367, 0.4875], ["O", 0.7339, 0.755, 0.7745], ["N", 0.4952, 0.9696, 0.4824], ["O", 0.1404, 0.6659, 0.6141], ["La", 0.9249, 0.3983, 0.6737], ["Sm", 0.6114, 0.8302, 0.8225], ["La", 0.3949, 0.417, 0.7798], ["O", 0.4736, 0.29, 0.9573], ["N", 0.0207, 0.4525, 0.4818], ["O", 0.3037, 0.7681, 0.6744], ["O", 0.8741, 0.3744, 0.5511], ["Sm", 0.2147, 0.547, 0.6682], ["O", 0.2751, 0.716, 0.8967], ["La", 0.2759, 0.0273, 0.5019], ["O", 0.3127, 0.4764, 0.9627], ["Sm", 0.7398, 0.9726, 0.4935], ["Sm", 0.872, 0.2407, 0.7661], ["O", 0.9092, 0.6615, 0.5313], ["O", 0.0301, 0.1965, 0.9646], ["N", 0.6719, 0.7003, 0.6851], ["La", 0.3932, 0.0103, 0.6964], ["N", 0.6427, 0.6196, 0.4528], ["O", 0.1078, 0.8742, 0.5427], ["O", 0.9651, 0.1225, 0.88], ["La", 0.754, 0.733, 0.9259], ["O", 0.339, 0.1698, 0.8916], ["O", 0.3485, 0.0307, 0.5704], ["Sm", 0.8716, 0.7007, 0.6678], ["O", 0.1928, 0.9856, 0.7375], ["O", 0.5326, 0.2824, 0.5997], ["N", 0.7391, 0.5151, 0.9487], ["La", 0.3619, 0.9263, 0.9011], ["O", 0.2562, 0.8154, 0.4715], ["La", 0.1153, 0.5994, 0.8765], ["O", 0.8076, 0.9569, 0.9534], ["O", 0.5111, 0.451, 0.8911], ["Sm", 0.7161, 0.3905, 0.593], ["O", 0.7354, 0.2699, 0.8795], ["Sm", 0.1773, 0.2205, 0.7303], ["Sm", 0.5283, 0.4928, 0.9568], ["La", 0.2414, 0.2301, 0.6029], ["O", 0.0975, 0.1528, 0.5564], ["O", 0.9005, 0.8673, 0.7159], ["O", 0.7191, 0.3582, 0.6613], ["O", 0.8295, 0.0734, 0.5434], ["Sm", 0.5304, 0.1252, 0.7855], ["O", 0.8604, 0.5531, 0.6181], ["La", 0.9607, 0.2273, 0.506], ["O", 0.7774, 0.3122, 0.4687], ["O", 0.513, 0.9279, 0.7618], ["N", 0.5347, 0.9272, 0.6488], ["N", 0.1223, 0.1256, 0.4469], ["La", 0.6971, 0.4764, 0.8454], ["O", 0.5433, 0.5736, 0.801], ["La", 0.1704, 0.1861, 0.8435], ["O", 0.9783, 0.219, 0.7098], ["Sm", 0.5285, 0.2394, 0.8868], ["O", 0.5678, 0.0412, 0.855], ["O", 0.304, 0.2532, 0.4718], ["O", 0.1103, 0.3948, 0.6332], ["Sm", 0.9865, 0.9865, 0.5827], ["O", 0.2179, 0.0313, 0.9555], ["La", 0.2475, 0.2673, 0.9488], ["O", 0.6295, 0.6809, 0.872], ["La", 0.1011, 0.8608, 0.6889], ["O", 0.1282, 0.3523, 0.8961], ["La", 0.0419, 0.5203, 0.5731], ["N", 0.6343, 0.1211, 0.9732], ["O", 0.325, 0.1911, 0.7816], ["La", 0.2517, 0.8527, 0.7976], ["N", 0.0216, 0.5928, 0.7021], ["Sm", 0.7901, 0.5043, 0.4986], ["O", 0.8113, 0.794, 0.4657], ["O", 0.315, 0.2036, 0.6738], ["La", 0.495, 0.7466, 0.5067], ["La", 0.5544, 0.0234, 0.5859], ["O", 0.8901, 0.3673, 0.9912], ["O", 0.0532, 0.2746, 0.7898], ["La", 0.9135, 0.8491, 0.7927], ["Sm", 0.6643, 0.5727, 0.7419], ["O", 0.5526, 0.1522, 0.7165], ["O", 0.1246, 0.6409, 0.4436], ["N", 0.6508, 0.5442, 0.5532], ["N", 0.3844, 0.8768, 0.9784], ["Sm", 0.7632, 0.7111, 0.5755], ["O", 0.6484, 0.1185, 0.4439], ["O", 0.6614, 0.8606, 0.5437], ["N", 0.0787, 0.7203, 0.8046], ["O", 0.1246, 0.611, 0.9841], ["N", 0.4253, 0.5314, 0.4847], ["Sm", 0.7715, 0.073, 0.8615], ["Sm", 0.4404, 0.5069, 0.5702], ["Sm", 0.0142, 0.7847, 0.4898], ["O", 0.2535, 0.4179, 0.5543], ["O", 0.1926, 0.9699, 0.8544], ["O", 0.5478, 0.699, 0.9596], ["Sm", 0.5204, 0.3184, 0.6725], ["La", 0.0518, 0.5232, 0.7711], ["O", 0.9807, 0.7644, 0.9481], ["Sm", 0.2501, 0.8242, 0.5943], ["O", 0.2164, 0.4231, 0.7306]]}, "structure_after_r2scan": {"lattice_angstrom": [[10.88, 0.0, 0.0], [0.0, 10.88, 0.0], [0.0, 0.0, 31.76]], "sites_fractional": [["Si", 0.006, 0.0191, 0.4272], ["Si", 0.226, 0.2109, 0.4255], ["Si", 0.019, 0.517, 0.43], ["Si", 0.2283, 0.7443, 0.4245], ["Si", 0.5132, 0.019, 0.4324], ["Si", 0.7148, 0.2425, 0.4263], ["Si", 0.5007, 0.5342, 0.4376], ["Si", 0.7272, 0.7197, 0.4263], ["Si", 0.1291, 0.3752, 0.3866], ["Si", 0.3737, 0.1161, 0.3845], ["Si", 0.1117, 0.877, 0.3834], ["Si", 0.3775, 0.6335, 0.3863], ["Si", 0.5981, 0.3817, 0.389], ["Si", 0.8657, 0.1327, 0.3861], ["Si", 0.6236, 0.8771, 0.3875], ["Si", 0.8703, 0.6148, 0.3848], ["Si", 0.9997, 0.2515, 0.3434], ["Si", 0.2472, 0.9949, 0.3417], ["Si", 0.9934, 0.7445, 0.3419], ["Si", 0.2535, 0.5024, 0.3434], ["Si", 0.4945, 0.2489, 0.3426], ["Si", 0.7494, 0.9992, 0.3431], ["Si", 0.5015, 0.7539, 0.3426], ["Si", 0.7409, 0.4908, 0.3436], ["Si", 0.125, 0.125, 0.2997], ["Si", 0.375, 0.375, 0.2997], ["Si", 0.125, 0.625, 0.2997], ["Si", 0.375, 0.875, 0.2997], ["Si", 0.625, 0.125, 0.2997], ["Si", 0.875, 0.375, 0.2997], ["Si", 0.625, 0.625, 0.2997], ["Si", 0.875, 0.875, 0.2997], ["Si", 0.0, 0.0, 0.2569], ["Si", 0.25, 0.25, 0.2569], ["Si", 0.0, 0.5, 0.2569], ["Si", 0.25, 0.75, 0.2569], ["Si", 0.5, 0.0, 0.2569], ["Si", 0.75, 0.25, 0.2569], ["Si", 0.5, 0.5, 0.2569], ["Si", 0.75, 0.75, 0.2569], ["Si", 0.125, 0.375, 0.2141], ["Si", 0.375, 0.125, 0.2141], ["Si", 0.125, 0.875, 0.2141], ["Si", 0.375, 0.625, 0.2141], ["Si", 0.625, 0.375, 0.2141], ["Si", 0.875, 0.125, 0.2141], ["Si", 0.625, 0.875, 0.2141], ["Si", 0.875, 0.625, 0.2141], ["Si", 0.0, 0.25, 0.1713], ["Si", 0.25, 0.0, 0.1713], ["Si", 0.0, 0.75, 0.1713], ["Si", 0.25, 0.5, 0.1713], ["Si", 0.5, 0.25, 0.1713], ["Si", 0.75, 0.0, 0.1713], ["Si", 0.5, 0.75, 0.1713], ["Si", 0.75, 0.5, 0.1713], ["Si", 0.125, 0.125, 0.1285], ["Si", 0.375, 0.375, 0.1285], ["Si", 0.125, 0.625, 0.1285], ["Si", 0.375, 0.875, 0.1285], ["Si", 0.625, 0.125, 0.1285], ["Si", 0.875, 0.375, 0.1285], ["Si", 0.625, 0.625, 0.1285], ["Si", 0.875, 0.875, 0.1285], ["Si", 0.0008, 0.9963, 0.0849], ["Si", 0.2561, 0.248, 0.0858], ["Si", 0.0035, 0.5002, 0.0862], ["Si", 0.2487, 0.7526, 0.0859], ["Si", 0.507, 0.9938, 0.0848], ["Si", 0.7533, 0.2444, 0.0871], ["Si", 0.501, 0.4989, 0.085], ["Si", 0.7496, 0.7526, 0.0838], ["Si", 0.1358, 0.378, 0.0438], ["Si", 0.3828, 0.1218, 0.0439], ["Si", 0.1263, 0.8751, 0.0404], ["Si", 0.3816, 0.6367, 0.0432], ["Si", 0.6318, 0.3693, 0.0447], ["Si", 0.8664, 0.112, 0.0431], ["Si", 0.633, 0.878, 0.0366], ["Si", 0.8807, 0.6277, 0.0435], ["Si", 0.9836, 0.2577, 0.0099], ["Si", 0.2785, 0.9804, 0.001], ["Si", 0.0199, 0.7285, 0.9976], ["Si", 0.2361, 0.5369, 0.0014], ["Si", 0.5329, 0.2172, 0.0008], ["Si", 0.7316, 0.0248, 0.9887], ["Si", 0.4808, 0.7804, 0.9952], ["Si", 0.7835, 0.4779, 0.0031], ["N", 0.4041, 0.7064, 0.5778], ["O", 0.3854, 0.4876, 0.6378], ["O", 0.7502, 0.0726, 0.799], ["O", 0.8088, 0.4291, 0.7745], ["O", 0.8534, 0.8634, 0.6226], ["O", 0.5459, 0.3155, 0.8209], ["O", 0.7916, 0.8551, 0.8541], ["O", 0.4183, 0.8212, 0.8447], ["O", 0.8859, 0.5407, 0.8789], ["Sm", 0.4119, 0.6401, 0.8826], ["La", 0.9002, 0.3457, 0.9149], ["O", 0.9484, 0.9638, 0.4717], ["Sm", 0.4707, 0.6952, 0.6513], ["O", 0.2792, 0.5559, 0.8351], ["O", 0.1154, 0.0118, 0.6262], ["La", 0.0301, 0.9839, 0.9276], ["O", 0.4882, 0.4843, 0.718], ["La", 0.7084, 0.8842, 0.6956], ["Sm", 0.2341, 0.433, 0.4831], ["O", 0.7434, 0.7487, 0.7609], ["N", 0.4809, 0.9646, 0.4808], ["O", 0.1013, 0.664, 0.6235], ["La", 0.918, 0.3593, 0.6731], ["Sm", 0.6026, 0.7952, 0.8123], ["La", 0.3961, 0.4429, 0.7847], ["O", 0.4555, 0.2958, 0.965], ["N", 0.9999, 0.4813, 0.4819], ["O", 0.2843, 0.7874, 0.6731], ["O", 0.8706, 0.3656, 0.5512], ["Sm", 0.201, 0.5254, 0.6723], ["O", 0.2386, 0.7535, 0.8976], ["La", 0.2543, 0.0217, 0.5022], ["O", 0.3004, 0.4967, 0.957], ["Sm", 0.726, 0.9621, 0.4907], ["Sm", 0.8582, 0.2289, 0.7725], ["O", 0.8919, 0.666, 0.5407], ["O", 0.0249, 0.2018, 0.9642], ["N", 0.6833, 0.6894, 0.6695], ["La", 0.4056, 0.997, 0.702], ["N", 0.6267, 0.6223, 0.4504], ["O", 0.1022, 0.8584, 0.5433], ["O", 0.96, 0.1231, 0.8805], ["La", 0.7647, 0.7146, 0.9199], ["O", 0.3293, 0.1847, 0.8948], ["O", 0.3351, 0.0193, 0.5709], ["Sm", 0.9192, 0.6832, 0.6629], ["O", 0.1946, 0.9935, 0.7502], ["O", 0.5319, 0.254, 0.6036], ["N", 0.7347, 0.5174, 0.9552], ["La", 0.3675, 0.9578, 0.9027], ["O", 0.2521, 0.8034, 0.4714], ["La", 0.102, 0.6049, 0.8817], ["O", 0.8005, 0.968, 0.9464], ["O", 0.5122, 0.4579, 0.898], ["Sm", 0.7125, 0.3795, 0.5962], ["O", 0.7372, 0.2733, 0.8781], ["Sm", 0.181, 0.2214, 0.7368], ["Sm", 0.5275, 0.4968, 0.9667], ["La", 0.2221, 0.2032, 0.6043], ["O", 0.0931, 0.1406, 0.5477], ["O", 0.9264, 0.8501, 0.7137], ["O", 0.7021, 0.3724, 0.6719], ["O", 0.8124, 0.0796, 0.5394], ["Sm", 0.5244, 0.1248, 0.7923], ["O", 0.8627, 0.5243, 0.6202], ["La", 0.9458, 0.2257, 0.5033], ["O", 0.7652, 0.3126, 0.4682], ["O", 0.5127, 0.9212, 0.7597], ["N", 0.5323, 0.92, 0.6483], ["N", 0.1122, 0.1204, 0.4448], ["La", 0.6888, 0.4779, 0.8421], ["O", 0.5615, 0.5896, 0.7937], ["La", 0.1623, 0.1969, 0.8466], ["O", 0.9732, 0.1821, 0.7158], ["Sm", 0.529, 0.2518, 0.8945], ["O", 0.5486, 0.055, 0.8646], ["O", 0.2981, 0.2429, 0.4701], ["O", 0.1031, 0.3731, 0.6342], ["Sm", 0.9652, 0.9785, 0.5776], ["O", 0.2171, 0.0466, 0.9589], ["La", 0.2351, 0.2814, 0.95], ["O", 0.6236, 0.6712, 0.8709], ["La", 0.1001, 0.929, 0.6917], ["O", 0.1123, 0.3684, 0.8963], ["La", 0.0297, 0.5084, 0.5732], ["N", 0.6296, 0.1311, 0.9718], ["O", 0.3176, 0.2137, 0.7904], ["La", 0.2338, 0.8366, 0.8104], ["N", 0.9924, 0.5333, 0.7058], ["Sm", 0.7745, 0.5141, 0.4998], ["O", 0.8045, 0.772, 0.4673], ["O", 0.2996, 0.1843, 0.6757], ["La", 0.4739, 0.7474, 0.5058], ["La", 0.5428, 0.0268, 0.5859], ["O", 0.8889, 0.3688, 0.9944], ["O", 0.0438, 0.2858, 0.7934], ["La", 0.9058, 0.8488, 0.7912], ["Sm", 0.6779, 0.5537, 0.7297], ["O", 0.5332, 0.1649, 0.7225], ["O", 0.1267, 0.6318, 0.4376], ["N", 0.6399, 0.532, 0.5574], ["N", 0.3822, 0.887, 0.9789], ["Sm", 0.7293, 0.7119, 0.5866], ["O", 0.6322, 0.1203, 0.4428], ["O", 0.6447, 0.8558, 0.5438], ["N", 0.0569, 0.7125, 0.8106], ["O", 0.1188, 0.6192, 0.986], ["N", 0.4173, 0.527, 0.4833], ["Sm", 0.7581, 0.0552, 0.8715], ["Sm", 0.4249, 0.4937, 0.5677], ["Sm", 0.0075, 0.7562, 0.4906], ["O", 0.2304, 0.412, 0.5513], ["O", 0.1818, 0.9833, 0.8615], ["O", 0.5297, 0.7079, 0.9526], ["Sm", 0.4971, 0.3169, 0.6744], ["La", 0.0324, 0.5121, 0.7763], ["O", 0.9738, 0.7715, 0.9507], ["Sm", 0.2385, 0.8216, 0.5985], ["O", 0.2169, 0.4303, 0.7375]]}, "definitions": "The barrier for holes is the channel's valence edge less the insulator's, and that for electrons is the insulator's conduction edge less the channel's. By our own rule, the glass's valence edge passes over one filled level for every 20 anions, which in oxides usually puts it 0.2 to 0.7 eV under the highest, and with nitrogen can put it further. Its conduction edge passes over up to as many empty levels that are spread over fewer than ten atoms.", "run_times": ["r²SCAN and HSE06 on the channel's crystal in our DFT code (8 atoms): 26 s on 16 vCPUs (Intel Xeon).", "melt, quench and vibrations of the glass with PET-MAD, 6 runs (90 atoms): 851 to 1,238 s each on 4 vCPUs (AMD EPYC, Intel Xeon).", "r²SCAN relaxation of the glass in our DFT code, 6 runs (90 atoms): 146 to 1,116 s each on 16 vCPUs (AMD EPYC, Intel Xeon).", "levels of the glass in our DFT code, once with HSE06 and twice with dielectric-dependent PBE0, 6 runs (90 atoms): 323 to 559 s each on 16 vCPUs (AMD EPYC).", "melt and quench of the insulator on the channel with PET-MAD, 10 runs (207 atoms): 811 to 1,069 s each on 16 vCPUs (AMD EPYC, Intel Xeon).", "r²SCAN relaxation of the stack in our DFT code, 10 runs (207 atoms): 183 to 457 s each on 16 vCPUs (AMD EPYC, Intel Xeon)."]}